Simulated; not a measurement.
{"formula": "Ga", "space_group": "Cmcm", "property": "orbital make-up of the electronic states", "method": {"name": "r²SCAN, with Löwdin's projections of the states", "program": "our DFT code", "known_error": "In our tests on 61 crystals, our DFT code and VASP agreed within 0.05 eV on a centre and 1 point on a share nine times in ten, but another choice of orbitals often changes a share by 10 to 60% of itself, and typically moves a centre by 0.1 eV, or by 0.3 for an early metal's d and 0.7 for a metal's p."}, "notes": ["Our DFT code projects the states on free atoms' orbitals, made orthogonal by Löwdin's method, and our own script averages over energy, so counts and shares are approximate.", "A shell's centre is the mean energy of the middle 80% of its filled states, over all its element's atoms, and its marks are the means around their 10% and 90% points. Its count includes its share of the bonds, so a formally empty shell has one too.", "Energies are from the Fermi level, and states are counted down to −17 eV. A shell may have gaps between its marks, so its centre is a mean and needn't be a level. Weight in a distant band can pull a mark far out, and the centre too.", "Densities of states are of both spins, and are converged to about 5%, except beside narrow peaks and in dips. Those at the Fermi level are averaged over about 0.1 eV, so beside a steep edge they take in its tail.", "The rest of the states lies in shells that aren't named, such as most elements' outer s, or in no orbital, as between the atoms.", "The remaining notes are on the crystal's structure and ground state.", "A real form can lie above another if it is made at high pressure or temperature. DFT can also misrank two forms, as r²SCAN puts rutile above anatase, and hcp Co above bcc."], "caution": "The crystal's structure or ground state is in some doubt; see the notes after the results.", "values": {"filled_shells": {"Ga 4s": {"electrons_per_atom": 1.1, "centre_eV": -5.72, "lower_mark_eV": -10.2, "upper_mark_eV": -1.5}, "Ga 4p": {"electrons_per_atom": 1.9, "centre_eV": -4.09, "lower_mark_eV": -9.2, "upper_mark_eV": -0.7}}, "states_at_the_fermi_level_per_eV_per_atom": 0.29, "mean_states_per_eV_per_atom_in_ranges_from_the_fermi_level": {"−1.5 to 0 eV": 0.38, "−0.3 to 0 eV": 0.32, "0 to 0.3 eV": 0.3, "0 to 1.5 eV": 0.33}, "shares_at_the_fermi_level_percent": {"Ga 4p": 76, "Ga 4s": 22, "the rest": 2}, "states_at_the_fermi_level_per_eV_per_atom_of_its_element": {"Ga 4s": 0.065, "Ga 4p": 0.22}}, "structure": {"cell": {"a": 10.5, "b": 13.563, "c": 5.126}, "sites": [["Ga", "4c", 0, -0.0132, 0.25], ["Ga", "4c", 0, 0.7848, 0.25], ["Ga", "8f", 0, 0.3938, 0.0006], ["Ga", "8g", 0.1259, 0.2093, 0.25], ["Ga", "8g", 0.2261, 0.5522, 0.25], ["Ga", "8g", 0.2277, 0.8622, 0.25]], "relaxed_in": "r²SCAN", "starting_structure": "a measured one from the Crystallography Open Database"}, "ground_state": {"method": "r²SCAN", "program": "our DFT code", "energy_above_hull_meV_per_atom": 83, "magnetic_order": "none"}, "notes_on_the_results": {"notes": ["Within 1.5 eV of the Fermi level the density of states, per eV and atom and averaged over about 0.1 eV, is highest (0.45) at −1.05 eV. Within 1.5 eV of the Fermi level it is lowest (0.28) at +0.05 eV.", "The remaining notes are on the crystal's structure and ground state.", "Another structure of this formula, a measured one (COD 9008085) in space group Cmce, lies 82 meV per atom below the crystal."]}, "run_times": {"this_property": ["Our DFT code, r²SCAN single point with density of states (20 atoms, 175 k-points, 832-point k-mesh for the density of states): 58 s on 16 vCPUs (AMD EPYC)."]}}